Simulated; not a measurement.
{"formula": "Fe3CoRh12", "space_group": "P4/mmm", "property": "plasma frequency and Fermi velocity", "method": {"name": "r²SCAN", "program": "The DFT code and BoltzTraP2 26.3.1", "known_error": "In our tests on 28 metals, its plasma frequencies missed the measured ones by 13% in the median and were mostly too high, most of all in the magnets Fe and FeSn, at 1.7 and 2.6 times the measured."}, "notes": ["BoltzTraP2 interpolated the bands from 4225 irreducible k-points. The sums over the Fermi surface are at 300 K, without spin–orbit coupling. The plasma frequency is Drude's, unscreened. All electrons are taken to have one mean free path λ, which isn't calculated. Correlations that make electrons heavier are left out.", "These are the figures of the magnetic order that is given, and can change much with that order.", "The remaining notes are on the crystal's structure and ground state.", "r²SCAN puts the magnetic metals Cr, Fe and Co too low in energy beside many of their compounds, so one that has been made can seem unstable, most of all where that element is among its competing phases.", "r²SCAN can give a metal moments that are too large, or that the real one lacks, and can choose the wrong order."], "caution": "The crystal's structure or ground state is in some doubt; see the notes after the results.", "values": {"plasma_frequency_eV": 4.4, "rms_fermi_velocity_1e5_m_per_s": 3.6, "resistivity_times_mean_free_path_1e-16_ohm_m2": 10.1, "lowest_plasma_frequency_eV": 3.71, "highest_plasma_frequency_eV": 4.71, "resistivity_times_mean_free_path_along_best_axis_1e-16_ohm_m2": 8.99, "resistivity_times_mean_free_path_along_worst_axis_1e-16_ohm_m2": 13.6, "spin_polarisation_of_current_percent": 8}, "structure": {"cell": {"a": 3.774, "c": 15.071}, "sites": [["Fe", "1a", 0, 0, 0], ["Fe", "2g", 0, 0, 0.2501], ["Co", "1b", 0, 0, 0.5], ["Rh", "1c", 0.5, 0.5, 0], ["Rh", "1d", 0.5, 0.5, 0.5], ["Rh", "2h", 0.5, 0.5, 0.25], ["Rh", "4i", 0, 0.5, 0.1252], ["Rh", "4i", 0, 0.5, 0.3764]], "relaxed_in": "r²SCAN", "starting_structure": "a calculated one from the Alexandria database"}, "ground_state": {"method": "r²SCAN", "program": "dft", "energy_above_hull_meV_per_atom": 24, "magnetic_order": "ferrimagnetic", "kind_of_order_is_decided_in_this_method": false}, "notes_on_the_results": {"notes": ["The plasma frequency is 4.71 eV in the ab plane and 3.71 along c, with a root mean square of 4.40.", "The resistivity times λ is 8.99 × 10⁻¹⁶ Ω m² in the ab plane and 13.6 along c, with a harmonic mean of 10.1.", "The mean plasma frequency is 3.23 eV for the majority spin and 2.98 eV for the minority spin, which add in squares. In these sums the two spins have 0.38 and 0.38 states per eV and atom, with root-mean-square velocities of 3.74 and 3.46 × 10⁵ m/s. With one relaxation time, the current's spin polarisation is 8%, in favour of the majority spin.", "The remaining notes are on the crystal's structure and ground state.", "The magnetic order is undecided, since the lowest states are too close to rank with confidence."]}, "run_times": {"this_property": ["r²SCAN single point with band energies, 38 runs (16 atoms, 972 k-points, spin-polarised): from 38 s (bands at 45 k-points) to 2.2 min (bands at 264 k-points) on 16 vCPUs, summing to 54 min.", "BoltzTraP2, band interpolation and Boltzmann transport, 5 runs (16 atoms): from 6 s (39 bands, 45 irreducible k-points) to 33 s (41 bands, 1,620 irreducible k-points) on 4 vCPUs, summing to 66 s.", "BoltzTraP2, band interpolation and Boltzmann transport (16 atoms, 41 bands, 4,225 irreducible k-points): 2.3 min on 32 vCPUs (AMD EPYC).", "Together these used 16 vCPU-hours."]}}